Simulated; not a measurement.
{"formula": "MgP4O11", "space_group": "Cmce", "property": "Bader charges", "method": {"name": "r²SCAN, with Bader's analysis of the density", "program": "our DFT code", "known_error": "In our tests on over 100 crystals, our DFT code's and VASP's mean charges of an element differed by 0.01 e in the median, and by about 0.3 e at most, in perchlorates, where our DFT code's match a calculation with all the electrons."}, "notes": ["Sites are numbered by element in the order of the structure's list, and are given only where an element's atoms differ by 0.05 e or more.", "A Bader charge is not an oxidation state: in a salt it's usually smaller, and in an alloy it also counts how the atoms share the space.", "Our own script averages the atoms' charges, and gives any maximum of the density on a bond between two like atoms of a non-metal or metalloid to those atoms.", "The remaining notes are on the crystal's structure and ground state.", "The gap in r²SCAN is typically 20 to 30% too narrow, by our tests."], "structure": {"cell": {"a": 12.464, "b": 11.141, "c": 12.341}, "sites": [["Mg", "8f", 0, 0.2355, 0.031], ["P", "8d", 0.1675, 0, 0], ["P", "8f", 0, 0.1047, 0.2865], ["P", "16g", 0.1756, 0.0674, 0.6589], ["O", "8e", 0.25, 0.3739, 0.25], ["O", "8f", 0, 0.1548, 0.3967], ["O", "8f", 0, 0.178, 0.1882], ["O", "16g", 0.0992, 0.0114, 0.2714], ["O", "16g", 0.1129, 0.1146, 0.9782], ["O", "16g", 0.1257, 0.1564, 0.589], ["O", "16g", 0.2482, 0.0261, 0.4012]], "relaxed_in": "r²SCAN", "starting_structure": "a calculated one from the Open Quantum Materials Database"}, "values": {"mean_charges_e": {"Mg": 1.81, "P": 3.88, "O": -1.58}, "charges_of_unlike_sites_e": {"O1": -1.58, "O2": -1.57, "O3": -1.57, "O4": -1.6, "O5": -1.56, "O6": -1.54, "O7": -1.59}, "mean_basin_volumes_Å3": {"Mg": 4.7, "P": 2.9, "O": 16.9}}, "ground_state": {"method": "r²SCAN", "program": "our DFT code", "energy_above_hull_meV_per_atom": 0, "magnetic_order": "none"}, "notes_on_the_results": {"notes": ["The basins leave out 6% of the cell, where the density is under 0.001 electrons per bohr³."]}, "run_times": {"this_property": ["Our DFT code, r²SCAN single point with Bader charges (64 atoms, 63 k-points): 85 s on 16 vCPUs (Intel Xeon)."]}}